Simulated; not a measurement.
{"formula": "HfTiSi2", "space_group": "Pmc2_1", "property": "electric field gradients and quadrupole couplings", "method": {"name": "r²SCAN", "program": "dft", "known_error": "In our tests on 74 crystals, 83 quadrupole couplings of various elements lay typically 10% from the measured ones, and within 25% four times in five, though small ones can be far off."}, "notes": ["The gradients are for atoms at rest. Vzz is the tensor's principal value of largest size. A coupling is the size of eQVzz/h, for the isotope's tabulated quadrupole moment Q (Stone, IAEA, INDC(NDS)-0833, 2021). A site's number counts its element's sites in the structure's order.", "Spin–orbit coupling is left out, which can move the gradients at and beside Hf. In our tests it moved some heavy elements' by next to nothing, and Bi's in Bi₂Se₃ by over half."], "caution": "Some of these results are doubtful; see the notes after them.", "structure": {"cell": {"a": 3.703, "b": 5.122, "c": 6.718}, "sites": [["Hf", "2a", 0, 0.1218, 0], ["Ti", "2b", 0.5, 0.3747, 0.3514], ["Si", "2a", 0, 0.3958, 0.6314], ["Si", "2b", 0.5, 0.1144, 0.7179]], "relaxed_in": "r²SCAN", "starting_structure": "a calculated one from the Alexandria database"}, "values": {"sites": {"Hf": {"Vzz_1e21_V_per_m2": -3.68, "asymmetry": 0.96, "isotope": "177Hf", "quadrupole_coupling_size_MHz": 300, "highest_NQR_line_MHz": 57.9}, "Ti": {"Vzz_1e21_V_per_m2": -0.77, "asymmetry": 0.15, "Vzz_axis": "towards a neighbouring Si", "isotope": "49Ti", "quadrupole_coupling_size_MHz": 4.57, "highest_NQR_line_MHz": 0.977}, "Si1": {"Vzz_1e21_V_per_m2": -1.42, "asymmetry": 0.4}, "Si2": {"Vzz_1e21_V_per_m2": -1.79, "asymmetry": 0.71}}}, "ground_state": {"method": "r²SCAN", "program": "dft", "energy_above_hull_meV_per_atom": 29, "magnetic_order": "none"}, "notes_on_the_results": {"notes": ["At Hf, Si1 and Si2, a coarser mesh of k-points may change the gradient by up to a quarter, or by 0.04 × 10²¹ V/m² where it is small.", "Where the asymmetry is near 1, Vzz's sign and axis say little.", "The remaining notes are on the crystal's structure and ground state.", "Another structure of this formula, one from OQMD in space group Pmn2_1, lies 17 meV per atom below the crystal."]}, "run_times": {"this_property": ["r²SCAN single point with electric field gradients, 2 runs (8 atoms): 44 s (1,456 k-points) and 50 s (2,904 k-points) on 16 vCPUs (Intel Xeon)."]}}